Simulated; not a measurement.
{"formula": "Ba3Pt2Ga9", "space_group": "Immm", "property": "optical response and colour of a metal", "method": {"name": "r²SCAN", "program": "dft", "known_error": "In our tests on 21 metals, its reflectance near 633 nm missed the measured one by 4 percentage points in the median, but by 19 to 28 in copper, TiN and AuAl₂, and in an earlier test by 38 in VN."}, "notes": ["The spectrum is that of independent particles, without local fields or spin–orbit coupling. The free electrons' damping isn't calculated, but taken as 0.1 eV. The transitions between bands are smeared by 0.1 eV, and their lifetimes, which would smooth peaks and dips, are left out.", "A reflectance is a flat surface's at normal incidence, and the colour is that of its mirror reflection in daylight. They and ε are means over polarisations. The film is free-standing and has that mean ε, and the sunlight is AM1.5G. The sphere is far smaller than the wavelength, and a value for a range is a mean over photon energy.", "The lowest plasmon is taken as the first energy at which ε₁ rises through zero with an ε₂ under 2, or under 5 if that zero is sharp. The strongest peak of energy loss can lie far higher. Over 8 eV ε₁ often grazes zero, so the plasmon can be many eV wide, and another zero could have counted. Its energy hasn't been tested against measurement."], "values": {"unscreened_plasma_energy_of_free_electrons_eV": 3.35, "least_unscreened_plasma_energy_over_polarisations_eV": 3.13, "polarisation_of_plasmon_and_onset": "along a", "lowest_plasmon_eV": 11.89, "interband_onset_eV": null, "reflectance_percent": {"450 nm": 54, "550 nm": 55, "633 nm": 58, "650 nm": 58}, "permittivity_at_633_nm": {"ε1": -2.0, "ε2": 22}, "interband_ε2": {"0.5 eV": 52, "0.75 eV": 36, "1 eV": 31, "1.25 eV": 27, "1.5 eV": 27, "2 eV": 21, "3 eV": 12, "5 eV": 6.6}, "plasmonic_quality_−ε1/ε2_at_633_nm": 0.09, "colour_CIELAB": {"L*": 79, "a*": 1, "b*": 2, "C*": 2}, "sunlight_absorbed_by_an_opaque_piece_percent": 42, "daylight_through_a_10_nm_film_percent": 22, "width_of_hyperbolic_range_eV": 0.0, "absorption_of_a_small_sphere_in_water_um2_per_um3": {"400 to 700 nm": 17, "700 to 1350 nm": 5.0}, "mean_interband_ε2_from_800_to_2500_nm": 32}, "structure": {"cell": {"a": 4.369, "b": 11.581, "c": 12.64}, "sites": [["Ba", "2a", 0, 0, 0], ["Ba", "4i", 0, 0, 0.3018], ["Pt", "4h", 0, 0.2253, 0.5], ["Ga", "2d", 0.5, 0, 0.5], ["Ga", "8l", 0, 0.2955, 0.112], ["Ga", "8l", 0, 0.3239, 0.3218]], "relaxed_in": "r²SCAN", "starting_structure": "a calculated one from the Alexandria database"}, "ground_state": {"method": "r²SCAN", "program": "dft", "energy_above_hull_meV_per_atom": 92, "magnetic_order": "none"}, "notes_on_the_results": {"notes": ["The free electrons' plasma energy is 3.35 eV (3.7 along a, 3.1 along b and 3.1 along c). The plasmon is given for light polarised along a, where the crystal conducts best. That polarisation's ε₁ first rises through zero at 0.98 eV, but with an ε₂ of 21 that is too damped to count as a plasmon. The lowest zero that is sharp, or has little loss, is the plasmon at 11.89 eV.", "For light polarised along a, the ε₂ of the transitions between bands is already over 1 at 0.3 eV, the lowest energy that is looked at, so no onset is given. A clear window, in which it stays under 1 just above the plasmon, is looked for only where the plasmon lies under 5 eV.", "At 633 nm, by axis, ε is 1.2 + 22i along a, −6.4 + 17i along b and −1.0 + 27i along c. Depending on the polarisation, it reflects 55% along a, 60% along b and 59% along c, a contrast of 5 points.", "The absorption of a small sphere of it in water has no strong, clear peak between 0.5 and 5 eV, but rises to 77 μm² per μm³ by 5 eV. The sphere's plasmon needs ε₁ near −3.5 and a small ε₂.", "From 1.45 eV to 2.22 eV, ε₁ is negative for one polarisation and positive for another, and that is the widest of several such stretches. But to count as hyperbolic it has to be larger in size than ε₂ in both, and no such range is 0.05 eV wide. Within that stretch it comes nearest at 1.71 eV, where ε is 5.4 + 25i along a, −5.0 + 23i along b and 1.3 + 29i along c."]}, "run_times": {"this_property": ["r²SCAN single point with independent-particle optics (14 atoms, 192 k-points, 208 bands, k·p interpolation between the k-points): 5.3 min on 4 vCPUs (Intel Xeon)."]}}